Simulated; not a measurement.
{"formula": "NdScGe", "space_group": "I4/mmm", "property": "magnetic ground state among collinear orders", "method": {"name": "r²SCAN", "program": "our DFT code", "known_error": "On metals with no moment on V to Ni or in an f shell in our tests, it told rightly whether a magnet has a net moment or is an antiferromagnet in 4 of 7, gave moments to 7 of 18 that have no magnetic order, and made weak magnets' moments several times too large. Its competing phases and elements may have used one too. Put on one zero, their energies agreed within 0.13 meV per atom in nine of ten, but about one magnetic run in fifty ended in another state."}, "notes": ["The moments are spins alone, and a site's is that within a sphere whose radius is about 0.4 of its atom's shortest bond.", "The polarisation is averaged over about 0.1 eV.", "Nd is calculated as trivalent, with its 4f electrons held in the core, so their moment and levels are left out. Its PAW file is pslibrary's, regenerated with an added f projector that was set by agreement with VASP.", "r²SCAN can give a metal moments that are too large, or that the real one lacks, and can choose the wrong order."], "caution": "Some of these results are doubtful; see the notes after them.", "structure": {"cell": {"a": 4.316, "c": 15.998}, "sites": [["Nd", "4e", 0, 0, 0.1774], ["Sc", "4c", 0, 0.5, 0], ["Ge", "4e", 0, 0, 0.3781]], "relaxed_in": "r²SCAN", "starting_structure": "a calculated one from the Materials Project"}, "values": {"magnetic_order_without_4f_moments": "ferromagnetic", "kind_of_order_is_decided_in_this_method": true, "net_moment_without_4f_moments_μB_per_formula_unit": 1.0, "magnetisation_without_4f_moments_T": 0.16, "site_moments_without_4f_moments_μB": {"Nd": 0.25, "Sc": 0.25, "Ge": -0.06}, "spin_polarisation_at_fermi_level_percent_without_4f_moments": 48, "list_of_orders": [{"order": "parallel spins", "energy_meV_per_magnetic_atom": 0}, {"order": "spins opposed in all of the Nd–Nd pairs at 5.68 Å (no moment on Sc)", "energy_meV_per_magnetic_atom": 15.9}, {"order": "another order (no moment on Nd)", "energy_meV_per_magnetic_atom": 47}, {"order": "no moments", "energy_meV_per_magnetic_atom": 48}]}, "measured": ["The measured magnetic order is ferromagnetic, by neutron diffraction, on a powder, at low temperature (Cadogen et al., Journal of Applied Physics, 2005). The calculation holds the 4f electrons of Nd in the core, and so leaves out their moments.", "A real order can be non-collinear, or repeat over a longer distance than any of the few arrangements that are calculated."], "ground_state": {"method": "r²SCAN", "program": "our DFT code", "energy_above_hull_meV_per_atom": 0}, "notes_on_the_results": {"notes": ["By their coarse meshes of k-points, the list's energies can be several meV off.", "This is the lowest state found from 11 collinear starts. The list's distances and energies, per Nd or Sc atom, are from rougher runs with fewer k-points, on the structure relaxed from parallel spins. With the two compared states relaxed and with the full k-points, the best other state lies 15.3 meV per Nd or Sc atom higher."]}}